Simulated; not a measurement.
{"series": "Knocking atoms off bare α-quartz SiO₂(0001), closed by siloxane bridges, then modified (added HF: 1 in the cell, or 0.7 per nm²), along the normal", "what_changes": "the kicked atoms", "about": "These values are gathered from the members' own records, and the series may have further members that aren't given here. A pair of members is compared in the methods that have both. The methods disagree on it if two put it in opposite orders, each by more than any stated margin, and it's otherwise too close to tell if one is within that margin. Signs are counted likewise. A percentage is null where the mean size is within the margin. Agreement between methods doesn't show that they're right.", "quantities": [{"quantity": "the least kick that takes it off, in eV", "methods_and_checks": ["Molecular dynamics in r²SCAN in VASP, on few k-points, with each threshold found to within 3%. Where surfaces are compared, each has one site, chosen for its few bonds to the host, and beside a foreign atom if any is. It needn't be the easiest site. A group's atoms all get the same velocity, and the threshold for a recoil of just one of them could be quite different. A sample was searched again in other functionals. Three thresholds in r²SCAN were checked against electron-beam damage. A threshold's largest part is the energy to free an atom, which was checked by 24 elements' cohesive energies, without zero-point or spin–orbit terms. In r²SCAN those are a mean of 0.36 eV (6%) off, and the differences between elements 0.51 eV (25%), of which 94% have the right sign. The three thresholds meet the marks that were set beforehand, and those differences miss theirs, of 20%. Neither check has a surface of this sort, so it's unchecked."], "members": [{"member": "F from atom 127, with 1 bond to Si", "r²SCAN": 8.13, "PBEsol": 8.44, "RPBE": 7.7}, {"member": "SiF from atom 118, with 3 bonds to O", "r²SCAN": 22.9}]}, {"quantity": "the frozen removal energy, in eV", "methods_and_checks": ["In VASP, on few k-points. The energy to take the kicked atoms far away with every atom frozen, theirs and the slab's, as single points on the r²SCAN structure. The slab and the free atoms are each neutral, and each the lowest that a few starting spins led to. The other methods start from r²SCAN's electronic states, and only rVV10 has long-range dispersion. Nothing relaxes, so it's more than a desorption energy. It can't be measured."], "members": [{"member": "F from atom 127, with 1 bond to Si", "r²SCAN": 7.05, "r²SCAN+rVV10": 7.09, "PBEsol": 7.38, "RPBE": 6.74, "HSE06": 6.92}, {"member": "SiF from atom 118, with 3 bonds to O", "r²SCAN": 15.99, "r²SCAN+rVV10": 16.15, "PBEsol": 16.14, "RPBE": 14.6, "HSE06": 15.88}], "agreement": {"margin": 0.1, "all methods": {"on_each_member's_sign": {"agree": 2, "disagree": 0}, "on_each_pair's_order": {"agree": 1, "disagree": 0}}, "r²SCAN+rVV10 against r²SCAN": {"on_each_member's_sign": {"agree": 2, "disagree": 0}, "on_each_pair's_order": {"agree": 1, "disagree": 0}, "mean_difference": 0.1, "mean_absolute_difference_as_percent_of_the_mean_size": 0.9, "mean_absolute_difference_in_changes_between_members_as_percent_of_their_mean_size": 1.3}, "PBEsol against r²SCAN": {"on_each_member's_sign": {"agree": 2, "disagree": 0}, "on_each_pair's_order": {"agree": 1, "disagree": 0}, "mean_difference": 0.24, "mean_absolute_difference_as_percent_of_the_mean_size": 2.1, "mean_absolute_difference_in_changes_between_members_as_percent_of_their_mean_size": 2.0}, "RPBE against r²SCAN": {"on_each_member's_sign": {"agree": 2, "disagree": 0}, "on_each_pair's_order": {"agree": 1, "disagree": 0}, "mean_difference": -0.85, "mean_absolute_difference_as_percent_of_the_mean_size": 7.4, "mean_absolute_difference_in_changes_between_members_as_percent_of_their_mean_size": 12.1}, "HSE06 against r²SCAN": {"on_each_member's_sign": {"agree": 2, "disagree": 0}, "on_each_pair's_order": {"agree": 1, "disagree": 0}, "mean_difference": -0.12, "mean_absolute_difference_as_percent_of_the_mean_size": 1.0, "mean_absolute_difference_in_changes_between_members_as_percent_of_their_mean_size": 0.2}}}]}